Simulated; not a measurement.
{"material": "amorphous Hf₃₅Ti₃₄Sc₃₁ oxide", "family": "amorphous high-κ oxides", "design": {"base": "Ti", "second": "Hf", "second_percent": 35, "third": "Sc", "third_percent": 31, "fourth": null, "fourth_percent": 0, "nitrogen": 0}, "nominal_atomic_percent": {"Hf": 12.3, "O": 64.85, "Sc": 10.9, "Ti": 11.95}, "method": "The learned potential PET-MAD-S 1.6 cooled 6 melts of about 100 atoms (starting temperature 3700 to 4500 K) at 82 to 98 K/ps, with its pressure corrected to DFT's, to 45% of their starting temperature, and then to 300 K in a few ps. r²SCAN+rVV10 then relaxed each glass's atoms and volume at 0 K. Springs kept the hot anions from pairing. So fast a quench leaves more disorder than a real glass has, and the composition may really crystallise or unmix. VASP then calculated the cells in r²SCAN+rVV10 at one k-point, without spin. A cell counts as relaxed if no force is over 0.15 eV/Å. A learned potential proposes how the ions follow a strain or a field, and directions in which it slides are pinned. That can leave one cell's modulus a fifth too high. The moduli are Voigt's averages, an upper bound. Neighbours are counted within 1.32 times the cation's usual distance to its three nearest anions, and their means are over the cations. The mean bond length averages each kind of bond's median. The formation energy is from the elements' crystals and molecules, whose runs had their own cutoff and k-meshes, with no correction. The electrons' responses are plain r²SCAN's. The spectrum is of independent electrons on a finer mesh, with the empty bands raised by HSE06's shift. Tauc's line is fitted where α is 30,000 to 200,000 per cm, and no gap is given where it ends well below the cells' lowest transitions. The index is at 633 nm, from ε∞ in a finite field, with that spectrum's dispersion.", "check_against_measurements": {"summary": "Against measurements on dense films and bulk glasses of oxides and oxynitrides, this method's mean error, and its root-mean-square error in a change, were: density 1% low and 5% (45 cases); Young's modulus 18% low and 21% (29 cases); index 1% high and 3% (34 cases); dielectric constant κ 3% low and 37% (76 cases); Tauc gap 13% low and 23% (31 cases, and 1 with no value). Over amorphous materials of all sorts, they were 1% high and 2% for 50 bond lengths, and 1% high and 13% for 53 coordination numbers. No formation energy or thermal conductivity was compared.", "properties": {"density": {"bar": "met", "least_change_taken_as_resolved": "12%"}, "Young's modulus": {"bar": "missed, with an error in a change of 21% (23% among films), against a bar of 11% and 64% for predicting no change", "least_change_taken_as_resolved": "26%"}, "refractive index": {"bar": "missed, with an error in a change of 4.1% among films, against a bar of 3.5% and 19% for predicting no change", "least_change_taken_as_resolved": "7%"}, "dielectric constant κ": {"bar": "missed, with an error in a change of 37% (45% among films), against a bar of 15% and 90% for predicting no change", "least_change_taken_as_resolved": "57%"}, "Tauc gap": {"bar": "missed, with an error in a change of 23%, against a bar of 9% and 39% for predicting no change", "least_change_taken_as_resolved": "26%"}, "mean bond length": {"bar": "missed, with an error in a change of 2.7% among films, against a bar of 2% and 22% for predicting no change", "least_change_taken_as_resolved": "4%"}, "mean coordination number": {"bar": "missed, with an error in a change of 13% (15% among films), against a bar of 10% and 69% for predicting no change", "least_change_taken_as_resolved": "17%"}}}, "density_g_per_cm3": {"mean": 6.027, "standard_error": 0.033, "cells": 6}, "youngs_modulus_gpa": {"mean": 133.653, "standard_error": 8.121, "cells": 6}, "refractive_index": {"mean": 2.195, "standard_error": 0.013, "cells": 4}, "static_dielectric_constant": {"mean": 23.581, "standard_error": 0.846, "cells": 4}, "tauc_gap_ev": {"mean": 4.307, "standard_error": 0.049, "cells": 4}, "mean_coordination": {"mean": 6.09, "standard_error": 0.053, "cells": 6}, "mean_bond_length_angstrom": {"mean": 2.061, "standard_error": 0.005, "cells": 6}, "formation_energy_ev_per_atom": {"mean": -3.611, "standard_error": 0.003, "cells": 6}, "reuss_lower_bound_on_youngs_modulus_gpa": 113.671, "neighbours": {"Hf": {"O": {"number": 6.63, "median_distance_angstrom": 2.123}}, "O": {"Hf": {"number": 1.244, "median_distance_angstrom": 2.123}, "Sc": {"number": 1.044, "median_distance_angstrom": 2.122}, "Ti": {"number": 1.015, "median_distance_angstrom": 1.923}}, "Sc": {"O": {"number": 6.152, "median_distance_angstrom": 2.122}}, "Ti": {"O": {"number": 5.486, "median_distance_angstrom": 1.923}}}, "spectrum": {"note": "Near and below the gap it includes the defect states that so fast a quench leaves.", "photon_energy_ev": [3.3, 3.8, 4.3, 4.8, 5.3, 5.8, 6.3, 6.8, 7.3], "epsilon_2": [0.0, 0.0, 0.031, 0.499, 1.767, 3.145, 3.742, 4.089, 4.989]}, "notes_on_the_results": {"remarks": ["HSE06's highest filled and lowest empty levels at Γ, which may be a defect's, lie 4.05, 4.03, 4.22, 4.18 eV apart in the cells. It puts the six levels on each side of the gap 1.21 eV further apart, on average, than r²SCAN does.", "Tauc's line is fitted to the cells' mean r²SCAN spectrum of independent electrons, raised by that much, where α is 30,000 to 200,000 cm⁻¹. α first reaches 10,000 cm⁻¹ at 4.50 eV and 100,000 cm⁻¹ at 5.10 eV.", "The cells' own indices are 2.194, 2.173, 2.179, 2.232, and those cells' mean density is 6.015 g/cm³."]}, "run_times": ["melt and quench on the learned potential PET-MAD-S 1.6 (with VASP's single points, to correct its pressure), 6 runs (97 to 102 atoms): 6,705 to 11,415 s each on 4 vCPUs (AMD EPYC).", "r²SCAN+rVV10 relaxation in VASP, 6 runs (97 to 102 atoms): 357 to 2,553 s each on 16 vCPUs (AMD EPYC, Intel Xeon).", "r²SCAN response to a field in VASP, 4 runs (97 to 102 atoms): 2,453 to 3,285 s each on 16 vCPUs (AMD EPYC, Intel Xeon).", "r²SCAN+rVV10 force constants in VASP, 4 runs (97 to 102 atoms): 913 to 1,153 s each on 16 vCPUs (AMD EPYC).", "r²SCAN+rVV10 elastic constants in VASP, 6 runs (97 to 102 atoms): 990 to 2,849 s each on 16 vCPUs (AMD EPYC, Intel Xeon).", "HSE06 levels in VASP, 4 runs (97 to 102 atoms): 291 to 411 s each on 16 vCPUs (AMD EPYC).", "r²SCAN optical spectrum in VASP, 4 runs (97 to 102 atoms): 854 to 1,921 s each on 16 vCPUs (AMD EPYC, Intel Xeon)."]}